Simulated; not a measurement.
{"formula": "ZnMn2O4", "space_group": "I4_1/amd", "property": "Bader charges", "method": {"name": "r²SCAN+U (U = 1.7 eV on Mn), with Bader's analysis of the density", "program": "our DFT code", "known_error": "In our tests on over 100 crystals, our DFT code's and VASP's mean charges of an element differed by 0.01 e in the median, and by about 0.3 e at most, in perchlorates, where our DFT code's match a calculation with all the electrons."}, "notes": ["A Bader charge is not an oxidation state: in a salt it's usually smaller, and in an alloy it also counts how the atoms share the space.", "Our own script averages the atoms' charges, and gives any maximum of the density on a bond between two like atoms of a non-metal or metalloid to those atoms.", "The remaining notes are on the crystal's structure and ground state.", "In our tests on oxides, the gap in r²SCAN with a U missed measured ones by 0.5 eV on average, and was about as often too wide as too narrow.", "r²SCAN+U can choose the wrong magnetic order, or give one to a crystal that really has none."], "caution": "The crystal's structure or ground state is in some doubt; see the notes after the results.", "values": {"mean_charges_e": {"Zn": 1.35, "Mn": 1.81, "O": -1.24}, "mean_basin_volumes_Å3": {"Zn": 10.8, "Mn": 7.9, "O": 12.3}}, "structure": {"origin_choice": 2, "cell": {"a": 5.721, "c": 9.265}, "sites": [["Zn", "4a", 0, 0.75, 0.125], ["Mn", "8d", 0, 0, 0.5], ["O", "16h", 0, 0.0237, 0.2546]], "relaxed_in": "r²SCAN+U (U = 1.7 eV on Mn)", "starting_structure": "a measured one from the Crystallography Open Database"}, "ground_state": {"method": "r²SCAN+U", "program": "our DFT code", "energy_above_hull_meV_per_atom": 0, "magnetic_order": "antiferromagnetic"}, "notes_on_the_results": {"notes": ["The remaining notes are on the crystal's structure and ground state.", "In its magnetic order, a distortion strains the crystal by up to 0.4%, which is averaged out in the structure that is given."]}, "run_times": {"this_property": ["Our DFT code, r²SCAN+U single point with Bader charges (14 atoms, 245 k-points, spin-polarised): 32 s on 16 vCPUs (AMD EPYC)."]}}